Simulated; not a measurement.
{"formula": "Gd3Ga5O12", "space_group": "Ia-3d", "property": "the gap in a hybrid made for molecules, with unscreened exchange at long range", "method": {"name": "a long-range corrected hybrid, starting from the crystal as relaxed in r²SCAN", "program": "dft", "settings": {"hybrid": "LC-wPBE"}, "run_in": "LC-ωPBE", "as_run": ["The DFT code calculated the crystal as relaxed in r²SCAN, with no atom moved and in its magnetic order, in LC-ωPBE, which has no exact exchange at short range and 100% at long range, on PBE."], "in_general": "CAM-B3LYP (Yanai et al., 2004) and LC-ωPBE (Vydrov and Scuseria, 2006) lack a crystal's screening. Spin–orbit coupling and zero-point motion are left out. Allowing for those, in our tests CAM-B3LYP's gaps were 1 to 3 eV too wide in semiconductors and main-group oxides, and LC-ωPBE's 4 to 5, reaching 5 and 7 with partly filled d shells. CAM-B3LYP was within about 1 eV in alkali halides and alkaline-earth fluorides. The DFT code gives the levels and the moments. Our own scripts find the band edges, taking levels between the k-mesh's points from a like hybrid of shorter range."}, "notes": ["The DFT code calculated the crystal as relaxed in r²SCAN, with no atom moved and in its magnetic order, in LC-ωPBE, which has no exact exchange at short range and 100% at long range, on PBE."], "values": {"band_gap_by_LC-ωPBE_in_eV": 10.63}, "structure": {"cell": {"a": 12.376}, "sites": [["Gd", "24c", 0.125, 0, 0.25], ["Ga", "16a", 0, 0, 0], ["Ga", "24d", 0.375, 0, 0.25], ["O", "96h", 0.0287, 0.0539, 0.6493]], "relaxed_in": "r²SCAN", "starting_structure": "a measured one from the Crystallography Open Database"}, "notes_on_the_results": {"notes": ["Band gap (LC-ωPBE): 10.63 eV, direct, at Γ. r²SCAN's own gap is 4.05 eV, and direct.", "Moments in LC-ωPBE: Gd 6.87 (6.88 before) μB, with a net moment of 0.00 μB per formula unit."]}, "run_times": {"this_calculation": ["LC-ωPBE single point (80 atoms, 2×2×2 k-mesh, spin-polarised): 21 min on 32 vCPUs (Intel Xeon).", "The DFT code, double-range-separated hybrid single point with band energies (80 atoms, 2×2×2 k-mesh, bands at 1 k-point, spin-polarised): 19 min on 32 vCPUs (AMD EPYC).", "Together these used 22 vCPU-hours."]}}